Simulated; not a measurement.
{"material": "BaAlGeF", "space_group": "P4/nmm (129)", "method": "Plane-wave PAW DFT in our DFT code, on a perfect, fully ordered crystal, which may really be disordered, or stable only at another pressure or temperature. The main method, r²SCAN, relaxed it at 0 K within its space group, and searched its primitive cell for a lower electronic or magnetic state. Its Fermi surface is in r²SCAN, PBEsol, LAK (the meta-GGA of Lebeda, Aschebrock and Kümmel), HSE06 and r²SCAN with spin–orbit coupling, all from that structure and any moments, with no further search. Spin–orbit coupling is left out unless it's named. The interpolated bands were cut into sheets at a row of energies, for a thermal mean at 295 K, and Chambers's formula was summed over the electrons' semiclassical orbits on them, without magnetic breakdown. Except in any section on phonons, the scattering isn't calculated. Every state is assumed to have either the same mean free path λ or the same relaxation time, whose size then cancels from the weak-field Hall coefficient. In r²SCAN, PBEsol, LAK, HSE06 and r²SCAN with spin–orbit coupling the sheets are the program's coarser ones, since the run with the usual ones failed. The Hall tensors for assumed scattering in r²SCAN, PBEsol, LAK, HSE06 and r²SCAN with spin–orbit coupling, at 295 and 0 K, and any bands' parts of them, come instead from further runs, in which our own code summed the weak-field limit of Chambers's formula over the sheets' triangles, with no orbits. Those sheets were cut at the usual accuracy. In r²SCAN with spin–orbit coupling that sum took a denser row of energies, since its terms change sharply with energy.", "definitions": "The Hall tensor R is that of E = (R B) × J, and is negative for electrons. Its mean is a third of its trace. The Hall density is 1/|eR|, from that mean, and counts the carriers only for a single round pocket. ρλ is the resistivity times an equal path, and its mean is that of the mean conductivity. The Hall mobility is the size of the mean R over the mean resistivity, so in an anisotropic metal it mixes directions. It's left out where the anisotropy is extreme, or puts it above the mobility for every choice of axes. The ballistic conductance is per area of the named plane. x lies along a, y in the plane of a and b, and z at right angles to both.", "tests": "Our tests, as shares of a Hall tensor's largest component (or of 0.5e-10 m³/C, if that is more), for assumed scattering: in the main method, finer meshes and sheets moved about 4,000 metals' tensors at 0 K by a median 0.3%, about one in 100 by over 10%, and the worst by 56%. Our own sum over the triangles stands in for the orbits where the usual sheets failed, where ρλ differs over tenfold between directions, or where the tensors at 0 and 295 K lie very far apart. In PBEsol, VASP with BoltzTraP2 repeated 131 cells of up to 8 atoms within a median 2.5% for equal paths and 5% for equal times, though a tenth were over about 20% off, and the worst 73%. The finer settings moved the mean transverse magnetoresistance at 100 T nm by a median 0.3% of itself and up to 20%, where it's over 0.001%. HSE06's k-mesh is twice as coarse as the others', and neither it nor the phonons' meshes were tested.", "lab_check": "Our Hall coefficients missed their lab check, which was fixed beforehand for equal paths. In 15 nonmagnetic compounds at room temperature, two of them silicides and none an aluminide, the main method's differed from the measured ones by a median 59%, with one sign wrong, and 5 of 14 elements' signs were wrong too. For equal times the compounds' differed by 57%, with no sign wrong. With the phonons' own scattering they differed by 39%, with no sign wrong, in the 14 that gave a value. Most of the measurements are of films or were read off figures, and three doubtful ones were left out. Other studies of three of our worst misses, which we looked for only afterwards, differ from those used by up to tenfold and lie nearer to ours, so these figures may overstate our errors up to twofold.", "doubts": ["Some of these results are doubtful; see the notes after them."], "with_the_phonons'_scattering": "Its phonons weren't calculated, so its stability is unchecked too.", "Hall_coefficient_at_295_K_for_assumed_scattering_1e-10_m3_C": {"r²SCAN": {"equal_mean_free_paths": {"field along a": 1.19, "field along c": 19.8, "mean": 7.41}, "equal_relaxation_times": {"field along a": -59.0, "field along c": -25.0, "mean": -47.7}}, "PBEsol": {"equal_mean_free_paths": {"field along a": -58.2, "field along c": 12.2, "mean": -34.7}, "equal_relaxation_times": {"field along a": -62.0, "field along c": 8.86, "mean": -38.4}}, "LAK": {"equal_mean_free_paths": {"field along a": -14.5, "field along c": 19.1, "mean": -3.31}, "equal_relaxation_times": {"field along a": -56.2, "field along c": -17.8, "mean": -43.4}}, "HSE06": {"equal_mean_free_paths": {"field along a": 29.2, "field along c": 20.9, "mean": 26.4}, "equal_relaxation_times": {"field along a": -60.9, "field along c": -40.0, "mean": -53.9}}, "r²SCAN with spin–orbit coupling": {"equal_mean_free_paths": {"field along a": 18.7, "field along c": 7.0, "mean": 14.8}, "equal_relaxation_times": {"field along a": -53.7, "field along c": -47.5, "mean": -51.7}}}, "its_mean_for_equal_paths": {"sign": "The methods disagree on its sign.", "range_across_methods_1e-10_m3_C": 61.1, "as_percent_of_their_mean_size": 350.0, "equal_times_give_the_opposite_sign_in": ["r²SCAN", "HSE06", "r²SCAN with spin–orbit coupling"]}, "from_that_mean": {"PBEsol": {"sign": "as of electrons", "Hall_density_1e22_per_cm3": 0.18, "Hall_density_per_atom": 0.0397}, "LAK": {"sign": "as of electrons", "Hall_density_1e22_per_cm3": 1.89, "Hall_density_per_atom": 0.417}}, "by_band_in_r²SCAN_for_equal_paths": {"about": "The bands near the Fermi level, upwards in energy, but for those with next to no part. Two that a screw axis sticks together on a face of the zone count as one.", "bands": [{"percent_of_the_conductivity": 51.3, "part_of_the_mean_Hall_coefficient_1e-10_m3_C": 122.0}, {"percent_of_the_conductivity": 48.7, "part_of_the_mean_Hall_coefficient_1e-10_m3_C": -114.0}]}, "magnetoresistance": {"about": "The rise of the resistivity in a field, in % and to no finer than 0.001, for equal paths. It depends only on the field times the path. A mean is over fields and currents along x, y and z. These values have no lab check.", "transverse_mean": {"r²SCAN": {"100 T nm": 7.2, "1000 T nm": 210.0}, "PBEsol": {"100 T nm": 6.3, "1000 T nm": 180.0}, "LAK": {"100 T nm": 7.2, "1000 T nm": 220.0}, "HSE06": {"100 T nm": 7.5, "1000 T nm": 220.0}, "r²SCAN with spin–orbit coupling": {"100 T nm": 7.2, "1000 T nm": 200.0}}, "longitudinal_mean": {"r²SCAN": {"100 T nm": 4.9, "1000 T nm": 35.0}, "PBEsol": {"100 T nm": 4.7, "1000 T nm": 39.0}, "LAK": {"100 T nm": 5.4, "1000 T nm": 37.0}, "HSE06": {"100 T nm": 4.8, "1000 T nm": 34.0}, "r²SCAN with spin–orbit coupling": {"100 T nm": 4.8, "1000 T nm": 36.0}}, "in_r²SCAN_at_100_T_nm": {"field along x": {"current along x": 0.23, "current along y": 0.33, "current along z": 2.2}, "field along y": {"current along x": 0.33, "current along y": 0.24, "current along z": 2.2}, "field along z": {"current along x": 19.0, "current along y": 19.0, "current along z": 14.0}}}, "Fermi_surface": {"r²SCAN": {"rho_lambda_1e-16_ohm_m2": {"along a": 64.9, "along c": 32200.0, "mean": 97.3}, "mean_speed_1e5_m_s": 4.55, "ballistic_conductance_1e15_S_m2": {"(001)": 0.00342, "(100)": 0.0951, "(110)": 0.0988, "(101)": 0.0875, "(111)": 0.0946}}, "PBEsol": {"rho_lambda_1e-16_ohm_m2": {"along a": 46.4, "along c": 12300.0, "mean": 69.4}, "mean_speed_1e5_m_s": 4.94, "ballistic_conductance_1e15_S_m2": {"(001)": 0.00634, "(100)": 0.133, "(110)": 0.139, "(101)": 0.122, "(111)": 0.133}}, "LAK": {"rho_lambda_1e-16_ohm_m2": {"along a": 60.9, "along c": 30900.0, "mean": 91.2}, "mean_speed_1e5_m_s": 4.78, "ballistic_conductance_1e15_S_m2": {"(001)": 0.0036, "(100)": 0.102, "(110)": 0.105, "(101)": 0.0941, "(111)": 0.1}}, "HSE06": {"rho_lambda_1e-16_ohm_m2": {"along a": 67.7, "along c": 48200.0, "mean": 101.0}, "mean_speed_1e5_m_s": 4.9, "ballistic_conductance_1e15_S_m2": {"(001)": 0.00277, "(100)": 0.0907, "(110)": 0.0957, "(101)": 0.0834, "(111)": 0.0916}}, "r²SCAN with spin–orbit coupling": {"rho_lambda_1e-16_ohm_m2": {"along a": 72.0, "along c": 30900.0, "mean": 108.0}, "mean_speed_1e5_m_s": 4.61, "ballistic_conductance_1e15_S_m2": {"(001)": 0.00345, "(100)": 0.0897, "(110)": 0.0865, "(101)": 0.0825, "(111)": 0.0828}}}, "at_0_K": {"Hall_coefficient_1e-10_m3_C": {"r²SCAN": {"equal_mean_free_paths": {"field along a": -13.0, "field along c": 22.3, "mean": -1.26}, "equal_relaxation_times": {"field along a": -61.3, "field along c": -24.5, "mean": -49.0}}, "PBEsol": {"equal_mean_free_paths": {"field along a": -66.6, "field along c": 12.9, "mean": -40.1}, "equal_relaxation_times": {"field along a": -70.1, "field along c": 10.9, "mean": -43.1}}, "LAK": {"equal_mean_free_paths": {"field along a": -29.4, "field along c": 20.4, "mean": -12.8}, "equal_relaxation_times": {"field along a": -59.3, "field along c": -17.1, "mean": -45.2}}, "HSE06": {"equal_mean_free_paths": {"field along c": 23.7}, "equal_relaxation_times": {"field along a": -61.5, "field along c": -39.4, "mean": -54.1}}, "r²SCAN with spin–orbit coupling": {"equal_mean_free_paths": {"field along a": 14.9, "field along c": -0.035, "mean": 9.92}, "equal_relaxation_times": {"field along a": -52.7, "field along c": -57.8, "mean": -54.4}}}, "largest_change_of_a_component_with_finer_meshes_and_sheets_in_r²SCAN": {"equal_mean_free_paths": {"1e-10_m3_C": 1.8, "percent_of_the_largest_component": 8.0}, "equal_relaxation_times": {"1e-10_m3_C": 0.18, "percent_of_the_largest_component": 0.3}}}, "copper_calculated_likewise": {"Hall_coefficient_at_295_K_1e-10_m3_C": {"with_the_phonons'_scattering": {"r²SCAN": -0.399, "PBEsol": -0.389, "RPBE": -0.477}, "equal_mean_free_paths": {"r²SCAN": -0.357, "PBEsol": -0.358, "LAK": -0.35, "HSE06": -0.375}, "equal_relaxation_times": {"r²SCAN": -0.452, "PBEsol": -0.453, "LAK": -0.444, "HSE06": -0.472}}, "transverse_magnetoresistance_at_100_T_nm_percent": {"r²SCAN": 0.027, "PBEsol": 0.027, "LAK": 0.027, "HSE06": 0.028}}, "structure_in_r²SCAN": {"conventional_cell": {"lengths_A": [4.2271, 4.2271, 9.8943], "angles_deg": [90.0, 90.0, 90.0]}, "primitive_vectors_A": [[4.2271, 0.0, 0.0], [0.0, 4.2271, 0.0], [0.0, 0.0, 9.8943]], "fractional_sites": [["Ba", 0.5, 0.0, 0.3418], ["Ba", 0.0, 0.5, 0.6582], ["Al", 0.0, 0.0, 0.0], ["Al", 0.5, 0.5, 0.0], ["Ge", 0.5, 0.0, 0.8451], ["Ge", 0.0, 0.5, 0.1549], ["F", 0.0, 0.0, 0.5], ["F", 0.5, 0.5, 0.5]]}, "notes_on_the_results": {"doubts": ["In HSE06 the program warned that its bands' small overlap may be far off, and that it may really have a gap.", "The mean Hall coefficient's sign depends on the scattering: r²SCAN's for equal paths is the opposite of that for equal times, and so may be wrong.", "At 0 K, finer settings move r²SCAN's Hall tensor for equal paths by over 5% of its largest component.", "In r²SCAN its bands' parts of the mean Hall coefficient for equal paths nearly cancel, so unequal scattering could change even its sign.", "In r²SCAN its ρλ differs 500-fold between directions, so a polycrystal's Hall coefficient can lie far from this mean.", "In r²SCAN, PBEsol, LAK, HSE06 and r²SCAN with spin–orbit coupling it conducts so poorly in some direction that the Hall components with the current or the Hall voltage along it, and so their mean, may be numerically unsure.", "In r²SCAN, LAK and HSE06 the Hall tensor's terms change sharply with energy, which our row of energies may not resolve, so at 295 K it may be 10% off or more."]}, "run_times": ["r²SCAN relaxation of the crystal, with a search for lower electronic states, in our DFT code (8 atoms): 154 s on 32 vCPUs (Intel Xeon).", "r²SCAN Fermi sheets at 295 K, with their orbits in a magnetic field, in our DFT code, in which at least one calculation stopped for want of memory: 38 s on 16 vCPUs (AMD EPYC).", "r²SCAN Fermi sheets at 295 K, with their orbits in a magnetic field, in our DFT code (8 atoms): 134 s on 16 vCPUs (Intel Xeon).", "r²SCAN Fermi sheets at 0 K, with their orbits in a magnetic field, in our DFT code, 2 runs (8 atoms): 19 to 38 s each on 16 vCPUs (AMD EPYC).", "PBEsol Fermi sheets at 295 K, with their orbits in a magnetic field, in our DFT code, in which at least one calculation stopped for want of memory: 26 s on 16 vCPUs (AMD EPYC).", "PBEsol Fermi sheets at 295 K, with their orbits in a magnetic field, in our DFT code (8 atoms): 103 s on 16 vCPUs (Intel Xeon).", "PBEsol Fermi sheets at 0 K, with their orbits in a magnetic field, in our DFT code (8 atoms): 18 s on 16 vCPUs (AMD EPYC).", "LAK Fermi sheets at 295 K, with their orbits in a magnetic field, in our DFT code, in which at least one calculation stopped for want of memory: 28 s on 16 vCPUs (AMD EPYC).", "LAK Fermi sheets at 295 K, with their orbits in a magnetic field, in our DFT code (8 atoms): 112 s on 16 vCPUs (Intel Xeon).", "LAK Fermi sheets at 0 K, with their orbits in a magnetic field, in our DFT code (8 atoms): 21 s on 16 vCPUs (AMD EPYC).", "HSE06 Fermi sheets at 295 K, with their orbits in a magnetic field, in our DFT code, in which at least one calculation stopped for want of memory: 117 s on 16 vCPUs (AMD EPYC).", "HSE06 Fermi sheets at 295 K, with their orbits in a magnetic field, in our DFT code (8 atoms): 65 s on 16 vCPUs (AMD EPYC).", "HSE06 Fermi sheets at 0 K, with their orbits in a magnetic field, in our DFT code (8 atoms): 128 s on 16 vCPUs (AMD EPYC).", "r²SCAN with spin–orbit coupling Fermi sheets at 295 K, with their orbits in a magnetic field, in our DFT code, in which at least one calculation stopped for want of memory: 76 s on 16 vCPUs (AMD EPYC).", "r²SCAN with spin–orbit coupling Fermi sheets at 295 K, with their orbits in a magnetic field, in our DFT code (8 atoms): 156 s on 16 vCPUs (Intel Xeon).", "r²SCAN with spin–orbit coupling Fermi sheets at 0 K, with their orbits in a magnetic field, in our DFT code (8 atoms): 72 s on 16 vCPUs (AMD EPYC).", "r²SCAN Fermi sheets at 295 K, for the sum over their triangles, in our DFT code (8 atoms): 161 s on 16 vCPUs (Intel Xeon).", "PBEsol Fermi sheets at 295 K, for the sum over their triangles, in our DFT code (8 atoms): 224 s on 16 vCPUs (Intel Xeon).", "LAK Fermi sheets at 295 K, for the sum over their triangles, in our DFT code (8 atoms): 122 s on 16 vCPUs (AMD EPYC).", "HSE06 Fermi sheets at 295 K, for the sum over their triangles, in our DFT code (8 atoms): 1,154 s on 16 vCPUs (Intel Xeon).", "r²SCAN with spin–orbit coupling Fermi sheets at 295 K, for the sum over their triangles, in our DFT code, in which at least one calculation stopped for want of memory, 2 runs: 113 to 188 s each on 16 vCPUs (AMD EPYC, Intel Xeon).", "r²SCAN with spin–orbit coupling Fermi sheets at 295 K, for the sum over their triangles, in our DFT code, 2 runs (8 atoms): 338 to 765 s each on 32 vCPUs (AMD EPYC).", "r²SCAN Fermi sheets at 0 K, for the sum over their triangles, in our DFT code (8 atoms): 68 s on 16 vCPUs (Intel Xeon)."]}